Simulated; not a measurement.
{"formula": "TlCuRuCl6", "space_group": "P2_1", "property": "refractive index and optical absorption", "method": {"name": "r²SCAN+rVV10 by independent particles, moved to HSE06's gap, without excitons, local fields, phonons or spin–orbit coupling", "program": "dft", "known_error": "We have no test on magnets, and in our tests on 54 other crystals with direct gaps over 1.2 eV, it missed the refractive index measured below the gap by 3% on average."}, "notes": ["Spin–orbit coupling, which is left out, may change the gap and this spectrum.", "The onsets share the error of HSE06's gap. In our tests on 44 magnetic insulators of 3d metals, HSE06 missed the measured gap, mostly an edge of absorption, by 0.7 eV on average, and was usually too wide.", "Coordinates of k are in the reciprocal axes of the conventional cell.", "The remaining notes are on the crystal's structure and ground state.", "r²SCAN binds monovalent Cu in halides too weakly against divalent Cu and the metal, by 0.3 to 0.5 eV for each Cu atom in our tests against measurement. So it makes the real CuCl, CuBr and CuI unstable, and halides with less Cu too stable.", "Without a U, the gap in r²SCAN+rVV10 of a compound with moments on an open d shell can be several times too narrow.", "The magnetic orders were compared without spin–orbit coupling, which is strong on Ru, and can change which is lowest.", "r²SCAN+rVV10 can choose the wrong magnetic order, or give one to a crystal that really has none."], "caution": "Some of these results are doubtful; see the notes after them.", "structure": {"cell": {"a": 6.63, "b": 10.085, "c": 6.654, "beta": 94.71}, "sites": [["Tl", "2a", 0.2368, 0, 0.0021], ["Cu", "2a", 0.2777, 0.692, 0.5317], ["Ru", "2a", 0.2106, 0.3506, 0.4402], ["Cl", "2a", 0.0212, 0.2343, 0.1884], ["Cl", "2a", 0.0952, 0.8723, 0.4034], ["Cl", "2a", 0.1614, 0.5559, 0.2638], ["Cl", "2a", 0.3222, 0.1751, 0.6379], ["Cl", "2a", 0.3702, 0.4946, 0.6936], ["Cl", "2a", 0.4996, 0.8176, 0.7382]], "relaxed_in": "r²SCAN+rVV10", "starting_structure": "a calculated one from the Alexandria database"}, "values": {"refractive_index_at_long_wavelengths": 2.44, "electronic_permittivity": 5.98, "refractive_index_at_589_nm": 1.01, "refractive_index_at_589_nm_by_polarisation": {"along a": 0.43, "along b": 0.93, "perpendicular to the ab plane": 1.66}, "birefringence_at_long_wavelengths": 0.442, "birefringence_at_589_nm": 1.236, "abbe_number": null, "onset_of_direct_absorption_at_1_per_μm_eV": 1.48, "onset_above_band_gap_eV": 0.07, "onset_of_direct_absorption_at_10_per_μm_eV": 1.53, "direct_absorption_at_589_nm_per_μm": 14, "efficiency_of_an_ideal_solar_cell_0.5_μm_thick_by_direct_absorption_percent": 25.4}, "ground_state": {"method": "r²SCAN+rVV10", "program": "dft", "energy_above_hull_meV_per_atom": 47, "magnetic_order": "ferromagnetic"}, "notes_on_the_results": {"notes": ["Every transition is moved up by 1.19 eV, which makes the least direct gap 1.48 eV, as in HSE06. The band gap in HSE06 is 1.41 eV, and without phonons nothing is absorbed between the two.", "The transition across r²SCAN+rVV10's least direct gap, at a point near k = (0.33, 0.04, −0.24), is weak: its Kane energy 2|p|²/m is 0.04 eV, as a mean over polarisations. No transition at that point up to 3.0 eV higher has a mean Kane energy of 1 eV. But absorption is strong just above that gap, so the transition across the least direct gap doesn't describe the edge.", "The polarisations' onsets lie close together: their spread, from where one reaches 1 per μm to where all do, is 0.03 eV.", "Up to 8 eV, the mean ε₂, smoothed by 0.1 eV, has peaks of 10 at 1.7 eV, 2.2 at 3.8 eV, 4.2 at 6.0 eV and 4.6 at 7.5 eV.", "Light of 589 nm lies above the direct gap, so the index there is the real part of a complex one, which we haven't tested and which can change fast with the wavelength. The mean index rises by 0.7411 from 656 to 486 nm, for an Abbe number of 0.0, which doesn't count, since the crystal absorbs at or near those wavelengths.", "The mean indices, the absorption, its onsets and the efficiency are from n and k averaged over the three principal polarisations, whose permittivities are the eigenvalues of the complex tensor. The electronic permittivity is the mean of those eigenvalues in the static limit, and so needn't be the mean index squared. At 589 nm the three polarisations have indices of 0.43, 0.93 and 1.66, and coefficients 4πk/λ of 27, 10 and 4.4 per μm. Where the polarisations differ much, a real film or powder can be far from their mean, depending on its grains' size and orientation. Strong transitions at lower photon energies push at least one polarisation's ε₁ near or below zero there. Local fields and those transitions' lifetimes would move and weaken that resonance, so the values at this wavelength are only rough.", "Sunlight (AM1.5G) offers 32.6 mA/cm² above the band gap of 1.41 eV, of which a film 500 nm thick on a mirror, with no reflection at its front, absorbs 25.1 by direct transitions. With only the radiative loss of a perfect absorber with that gap, a film's efficiency would be 25.4%. That is as uncertain as the absorption near the edge.", "The shift exceeds the gap that it corrects, so the strength of the absorption near the edge is uncertain. Where that absorption is strong, the index is uncertain too, even at long wavelengths. In a magnet one shift for all transitions is crude, and those within an ion's own shell, which colour many such crystals, are missing. With Tl, spin–orbit coupling could lower the edge by anything from almost nothing to about 1.2 eV, and no value from this spectrum is corrected for that. If p, d or f levels of Tl form a band edge, spin–orbit coupling mixes them, which can brighten a weak or forbidden transition, though not one that parity forbids.", "The remaining notes are on the crystal's structure and ground state.", "The crystal's relaxation began in space group P312 with 9 atoms in the primitive cell, and didn't keep that symmetry."]}, "run_times": {"this_property": ["HSE06 single point with band energies (18 atoms, 18 k-points, bands at 10 k-points, spin-polarised): 3.4 min on 16 vCPUs (Intel Xeon).", "r²SCAN+rVV10 single point with independent-particle optics (18 atoms, 90 k-points, 45-point k-mesh for the optics, 183 bands, k·p interpolation between the k-points, spin-polarised): 2.1 min on 16 vCPUs (Intel Xeon).", "r²SCAN+rVV10 single point with independent-particle optics (18 atoms, 90 k-points, 1 k-point for the optics, 33 empty bands, spin-polarised): 2.0 min on 16 vCPUs (Intel Xeon).", "Together these used 2.0 vCPU-hours."]}}